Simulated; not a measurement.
{"film": "amorphous InGaZnO₄ of low density (5.24 g/cm³)", "defect": "one added H", "method": "Plane-wave PAW DFT in VASP 6.6.1, with the potentials In_d, Ga_d_GW, Zn, O and H, at 450 eV, in a periodic amorphous cell of about 72 metal atoms, made self-consistent at the one k-point (¼, ¼, ¼). Each run begins with a rough one in PBEsol, which in a charged cell gives a BRMIX warning, as it starts from neutral atoms. Every run is a single point at a structure that r²SCAN relaxed in our DFT code, in a cell that a learned potential had quenched. A defect's structure is a minimum from a search about one site. It needn't be the lowest there, nor its charge the stable one. The cell has one defect for about 100 O, and a uniform background cancels any charge. Its O are matched to the perfect film's by the least movement, which also names any vacant site, and a distance from the defect is from the nearest of that site and its H. r²SCAN and LAK are meta-GGAs, and HSE06 is a screened hybrid. A quadrupole coupling, as NMR sees it, is C_Q = eQV_zz/h, where V_zz is the largest principal value in size of the electric field gradient at the nucleus, with the atoms at rest and no spin. η is that tensor's asymmetry, from 0 to 1, and near 1 the sign of C_Q means little. Q is 2.85783 for ²H, −25.58 for ¹⁷O, 772 for ¹¹⁵In, 107 for ⁷¹Ga and 122 for ⁶⁷Zn, in mb (Pyykkö, Mol. Phys. 116, 1328, 2018), the last good to 8%. The cores are frozen, so their polarisation is left out. The atoms described are any H, any hydroxyl's O, the nearest metal to any H on metal and, where electrons are trapped, the nearby metal or pair of metals whose spheres gain most s electrons in r²SCAN. Beside an H, those must also match the metals that hold the electrons in our DFT code. If that leaves no O or no metal, the most changed one is added, which is that within 4 Å whose 1s level the defect moves most, up or down. In, Ga and Zn count as bonded to O within 2.65, 2.35 and 2.5 Å, and to H within 2.45, 2.2 and 2.25, and H to O within 1.3.", "film's_making": "The film is modelled by 8 cubic, periodic and stoichiometric cells of 168 atoms, with no surface and no hydrogen of their own. A learned potential cooled each from a melt, at 10 K/ps from 1,900 to 700 K, in a swollen box that it then released, which left it less dense, with wider voids. r²SCAN relaxed the cells to zero pressure, though a cube keeps a shear stress of about 1 GPa, and aged them: it put a vacancy (neutral, and +2) or a proton at each O, or a hydride beside each metal atom, relaxed, undid that and relaxed again, and kept any form that was over 0.04 eV lower with no O–O or metal–metal bond. A wider search can still find lower ones. A sputtered or ALD film isn't made so, and its structure may differ.", "known_errors": "Against PySCF's r²SCAN with all electrons in 11 small molecules, the gradients at In, Ga and Zn were on average 10 to 12% too small with the usual potentials, and 2 to 4% with semicore ones, which free the next s and p shells. With either they were about 4% too small at O, and 3% too large at H. In four cells of amorphous InGaZnO₄, semicore potentials raised In's by 10%, Ga's by 9% and Zn's by 4%. No value here is corrected for that. In five defects' cells with the usual potentials, a cutoff of 600 eV or four k-points moved an element's in r²SCAN by under 1% on average. No larger cell was tried, and no second code has repeated a film.", "lab_check": "Against seven measured couplings of Zn, Ga and O in crystalline oxides and hydroxides, r²SCAN's median miss was 20%, which misses our bar of 15%, LAK's 20% and HSE06's 18%. r²SCAN's were 20 to 26% too small at three Ga, 43% at the one Zn, and up to 17% too large at three O. With semicore potentials, which we tried afterwards, its median miss was 18%. We found none at In or H, or in a film.", "series": "Quadrupole couplings: added H atoms in amorphous InGaZnO₄ of low density (5.24 g/cm³)", "cell": {"name": "cell 7, site 77", "atoms_with_no_defect": "In24 Ga24 Zn24 O96", "side_Å": 13.43, "film's_density_g/cm³": 5.24}, "charge": "+1", "hydrogen_is": "a hydroxyl", "atoms_within_4_Å_of_the_defect_or_described_below,_by_their_numbers_in_this_cell,_xyz_in_Å": "H 168: 0.00 0.00 0.00; O 72: 0.14 0.68 -0.70; O 133: -0.13 -1.05 1.61; Zn 55: 0.15 -0.39 -2.54; Zn 68: 1.81 -0.82 1.67; In 14: 1.84 2.09 -0.09; In 9: -1.56 2.39 0.29; O 98: 0.41 -2.24 -1.84; O 146: 2.53 0.95 1.53; O 131: -1.70 1.42 2.19; Ga 36: -0.98 -2.94 -0.87; O 121: 2.83 -1.60 0.10; O 77: -2.47 -1.87 -1.00; O 152: 0.31 3.36 0.34; Zn 50: 3.02 -0.62 -1.58; O 147: -1.60 0.21 -3.14; In 7: -1.13 -0.25 3.43; O 119: -3.45 1.14 0.02; O 81: 2.97 1.28 -1.74; In 6: -3.34 -0.13 -1.60; In 18: -0.14 -2.95 2.40; Zn 60: -3.35 0.39 1.79; O 126: -1.95 3.05 -1.65", "about_this_form": ["The perfect film here is a lower form of the cell, to which the search for this defect led."], "nuclei": [{"nucleus": "²H of atom 168", "is": "a hydroxyl's H", "neighbours_(and_how_many_O_each_metal_has)": "nearest O at 0.986 and 1.92 Å; its O has Zn at 2.12 Å (4 O), In at 2.29 Å (5 O), In at 2.60 Å (6 O)", "C_Q_MHz": {"r²SCAN": 0.237, "LAK": 0.236, "HSE06": 0.238}, "η": {"r²SCAN": 0.02, "LAK": 0.02, "HSE06": 0.02}}, {"nucleus": "¹⁷O of atom 72", "is": "a hydroxyl's O", "neighbours_(and_how_many_O_each_metal_has)": "Zn at 2.12 Å (4 O), In at 2.29 Å (5 O), In at 2.60 Å (6 O); H at 0.986 Å", "from_the_defect_Å": 0.99, "in_the_perfect_film": "Zn at 1.90 Å (4 O), Zn at 2.02 Å (4 O), In at 2.21 Å (5 O), In at 2.56 Å (6 O)", "moved_from_there_Å": 0.19, "in_the_perfect_film_in_r²SCAN": {"C_Q_MHz": 2.34, "η": 0.47}, "C_Q_MHz": {"r²SCAN": -5.01, "LAK": -5.28, "HSE06": -5.05}, "η": {"r²SCAN": 0.43, "LAK": 0.37, "HSE06": 0.44}}, {"nucleus": "⁶⁷Zn of atom 50", "is": "the most changed metal within 4 Å", "neighbours": "O at 1.91, 1.94 and 1.95 Å; nearest metal Ga at 3.02 Å", "from_the_defect_Å": 3.47, "in_the_perfect_film": "O at 1.90, 1.90, 2.01 and 2.28 Å; nearest metal Zn at 2.77 Å", "moved_from_there_Å": 2.66, "in_the_perfect_film_in_r²SCAN": {"C_Q_MHz": -37.9, "η": 0.95}, "C_Q_MHz": {"r²SCAN": 46.4, "LAK": 47.4, "HSE06": 46.9}, "η": {"r²SCAN": 0.4, "LAK": 0.39, "HSE06": 0.44}}], "other_atoms_within_4_Å": {"columns": "the atom (and its neighbours), its distance from the defect in Å, C_Q in MHz in the perfect film in r²SCAN, the same here in r²SCAN, LAK and HSE06, and η here in r²SCAN", "rows": ["O 133 (In2Zn, was In2Zn2) 1.92 2.11 2.71 2.52 2.92 0.50", "Zn 55 (4 O) 2.57 17.4 18.1 18.6 18.6 0.72", "Zn 68 (4 O) 2.60 -23.3 -18.7 -18.8 -19.4 0.76", "In 14 (5 O) 2.78 -278 -232 -229 -247 0.19", "In 9 (6 O) 2.86 277 265 263 279 0.46", "O 98 (Ga2Zn, was Ga2Zn2) 2.93 4.73 5.79 5.36 5.98 0.55", "O 146 (In2Zn) 3.10 5.11 5.51 5.01 5.79 0.74", "O 131 (In2GaZn) 3.12 2.16 2.14 1.96 2.29 0.21", "Ga 36 (4 O) 3.22 15.4 20.8 20.8 21.5 0.61", "O 121 (GaZn2, was InGaZn) 3.25 5.21 5.13 4.71 5.31 0.72", "O 77 (InGaZn) 3.26 -4.85 -5.32 -4.94 -5.62 0.75", "O 152 (In2Zn) 3.39 5.01 5.24 4.67 5.54 0.65", "O 147 (In2Zn2) 3.53 -3.49 3.14 2.84 3.28 0.68", "In 7 (6 O) 3.62 -150 128 125 135 0.20", "O 119 (In3Zn) 3.63 2.85 2.41 2.15 2.64 0.42", "O 81 (InZn3, was InZn2) 3.68 3.58 2.43 2.36 2.54 0.89", "In 6 (5 O) 3.70 260 300 296 317 0.52", "In 18 (5 O, was 6 O) 3.80 -384 360 355 379 0.69", "Zn 60 (4 O) 3.82 -26.2 -25.6 -25.6 -27.1 0.74", "O 126 (In3) 3.98 5.82 5.83 5.31 6.14 0.12"]}, "run_times": ["r²SCAN ground state, with core levels and field gradients, in VASP, 2 runs (168 to 169 atoms): 593 to 774 s each on 16 vCPUs (AMD EPYC, Intel Xeon).", "LAK ground state, with core levels and field gradients, in VASP (169 atoms): 727 s on 16 vCPUs (Intel Xeon).", "HSE06 ground state, with core levels and field gradients, in VASP (169 atoms): 4,370 s on 16 vCPUs (AMD EPYC)."]}